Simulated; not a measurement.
{"material": "amorphous Si₀.₈Sc₀.₂O₁.₉ on Si", "family": "amorphous insulators on silicon, germanium and other cubic channels", "design": {"channel": "Si", "host": "Si", "guest": "Sc", "share": 0.2, "nitrogen": 0}, "what": "one periodic stack of amorphous Si₀.₈Sc₀.₂O₁.₉ and Si(001), with two interfaces", "formula": "Sc8O92Si120", "method": "A stack is periodic, with two abrupt interfaces on Si(001), and has no native oxide, interlayer, hydrogen or fixed charge. The insulator has just enough extra anions to take the electrons of the faces' cut bonds. The insulator was melted and quenched between the faces by the learned potential PET-MAD, with every mass set to 25 u, under restraints that keep the channel whole, its back bonds free of anions, the anions apart and the film unpolarised. Then r²SCAN relaxed it for up to about eight steps at one k-point, with the channel's inner planes held, and lined up the two sides by the potentials at their atoms. The insulator's edges are medians over 6 cells of the glass alone, which PET-MAD quenched and r²SCAN relaxed. They are from PBE0 with 1/ε∞ of exact exchange, in one snapshot of PET-MAD's zero-point and 300 K vibrations. The channel's edges are HSE06's at r²SCAN's lattice, with the valence edge raised as spin–orbit coupling raises r²SCAN's. The code is our DFT code, but for the channel's lattice and spin–orbit shift and the glass's ε∞, which are VASP's.", "check_against_measurements": {"summary": "This method failed its check, against internal photoemission from one group on 12 channels and photoemission from seven groups on silicon. Between channels, a change in the insulator's conduction edge over the channel's valence edge was 0.68 eV off (root mean square), where 0.5 was allowed and predicting no change gives 0.70. A change of insulator was 0.69 eV off for electrons, against 0.64, and 0.87 for holes, against 0.92. Without silica, both were about twice as far off as predicting no change. Against internal photoemission, the conduction edges of insulators other than silica lay 0.5 eV too low on silicon, on average, and 0.5 eV too high on germanium. Barriers for holes were 0.7 eV too high on average, and Al₂O₃'s and HfO₂'s on silicon 0.9 to 2.3 eV too high. Nine of the alloy channels weren't compared, SiGe among them. The channel's gap, which the barrier for electrons subtracts, is unchecked, as are the density, the permittivity and the bonds.", "properties": {}}, "caveats": ["The potential feels no long-range field, and it sets where the ions near the interface end up, and so the interface's dipole. Melting eight pairs again in r²SCAN moved their mean barriers by up to 0.7 eV, and the standard errors leave that out.", "A stack has a gap if r²SCAN gives it over 0.3 eV at its one k-point. The others are averaged in, and the mean is unsound if they are the majority.", "By our own rule, a cell is partly crystallised if its cations' strongest Bragg peak is over half a perfect crystal's. Glassy ones have 0.15 to 0.4 of it, and some lie between.", "The hybrid's gaps of these glasses can miss those of real films by about 2 eV either way. Silica's is 9.9 eV against a measured 8.9 (Afanas'ev and Stesmans, 2000)."], "against_photoemission": "This very pair wasn't compared. In the check's SiO₂ on Si, the insulator's conduction edge over the channel's valence edge is 0.11 eV below the median of 3 series of measurements (whose values span 0.2 eV), and the barrier for holes is 1.13 eV above the median of 5 series of measurements (whose values span 0.5 eV). This design may miss by another amount.", "this_stack": {"electron_barrier_ev": 2.06, "hole_barrier_ev": 5.876, "r2scan_gap_at_one_k_point_ev": 0.575}, "mean_of_all_stacks": {"electron_barrier_ev": 2.913, "hole_barrier_ev": 5.023, "percent_with_a_gap": 100.0}, "partly_crystallised": false, "strongest_bragg_peak_of_the_cations": 0.31, "mean_atom_of_the_channel_faces": {"bonds_to_insulator_anions": 2.062, "bonds_to_insulator_cations": 0.0, "bonds_along_the_face": 0.0, "share_with_under_four_bonds": 0.0}, "largest_force_left_ev_angstrom": 0.152, "quench_ps": 13.8, "structure_from_learned_potential": {"lattice_angstrom": [[10.88, 0.0, 0.0], [0.0, 10.88, 0.0], [0.0, 0.0, 31.476]], "sites_fractional": [["Si", 0.0158, 0.0148, 0.4283], ["Si", 0.2046, 0.2363, 0.4404], ["Si", 0.0142, 0.5087, 0.4304], ["Si", 0.2255, 0.7168, 0.4285], ["Si", 0.5164, 0.03, 0.4341], ["Si", 0.7204, 0.2462, 0.4311], ["Si", 0.5354, 0.5233, 0.4315], ["Si", 0.7407, 0.7307, 0.4346], ["Si", 0.1223, 0.3708, 0.388], ["Si", 0.3661, 0.1366, 0.3952], ["Si", 0.1266, 0.8715, 0.3878], ["Si", 0.3801, 0.62, 0.3902], ["Si", 0.6246, 0.3813, 0.3845], ["Si", 0.8724, 0.1335, 0.391], ["Si", 0.6248, 0.877, 0.3939], ["Si", 0.8745, 0.6234, 0.389], ["Si", 0.9973, 0.2496, 0.3452], ["Si", 0.2537, 0.0034, 0.3477], ["Si", 0.9983, 0.7492, 0.3454], ["Si", 0.2524, 0.4966, 0.3464], ["Si", 0.4935, 0.2502, 0.3467], ["Si", 0.7493, 0.0011, 0.348], ["Si", 0.5012, 0.7526, 0.3477], ["Si", 0.7537, 0.5022, 0.344], ["Si", 0.125, 0.125, 0.3024], ["Si", 0.375, 0.375, 0.3024], ["Si", 0.125, 0.625, 0.3024], ["Si", 0.375, 0.875, 0.3024], ["Si", 0.625, 0.125, 0.3024], ["Si", 0.875, 0.375, 0.3024], ["Si", 0.625, 0.625, 0.3024], ["Si", 0.875, 0.875, 0.3024], ["Si", 0.0, 0.0, 0.2592], ["Si", 0.25, 0.25, 0.2592], ["Si", 0.0, 0.5, 0.2592], ["Si", 0.25, 0.75, 0.2592], ["Si", 0.5, 0.0, 0.2592], ["Si", 0.75, 0.25, 0.2592], ["Si", 0.5, 0.5, 0.2592], ["Si", 0.75, 0.75, 0.2592], ["Si", 0.125, 0.375, 0.216], ["Si", 0.375, 0.125, 0.216], ["Si", 0.125, 0.875, 0.216], ["Si", 0.375, 0.625, 0.216], ["Si", 0.625, 0.375, 0.216], ["Si", 0.875, 0.125, 0.216], ["Si", 0.625, 0.875, 0.216], ["Si", 0.875, 0.625, 0.216], ["Si", 0.0, 0.25, 0.1728], ["Si", 0.25, 0.0, 0.1728], ["Si", 0.0, 0.75, 0.1728], ["Si", 0.25, 0.5, 0.1728], ["Si", 0.5, 0.25, 0.1728], ["Si", 0.75, 0.0, 0.1728], ["Si", 0.5, 0.75, 0.1728], ["Si", 0.75, 0.5, 0.1728], ["Si", 0.125, 0.125, 0.1296], ["Si", 0.375, 0.375, 0.1296], ["Si", 0.125, 0.625, 0.1296], ["Si", 0.375, 0.875, 0.1296], ["Si", 0.625, 0.125, 0.1296], ["Si", 0.875, 0.375, 0.1296], ["Si", 0.625, 0.625, 0.1296], ["Si", 0.875, 0.875, 0.1296], ["Si", 0.0082, 0.9953, 0.085], ["Si", 0.2478, 0.2528, 0.0864], ["Si", 0.998, 0.5051, 0.0861], ["Si", 0.2616, 0.7409, 0.0873], ["Si", 0.4951, 0.0, 0.0877], ["Si", 0.7519, 0.2461, 0.0845], ["Si", 0.5002, 0.4946, 0.0835], ["Si", 0.7597, 0.7431, 0.0866], ["Si", 0.1266, 0.3837, 0.0443], ["Si", 0.3657, 0.1222, 0.0441], ["Si", 0.1402, 0.8615, 0.0449], ["Si", 0.3843, 0.6277, 0.0385], ["Si", 0.6172, 0.3611, 0.039], ["Si", 0.8901, 0.1266, 0.0415], ["Si", 0.6274, 0.8713, 0.0499], ["Si", 0.8765, 0.62, 0.0377], ["Si", 0.9756, 0.2945, 0.001], ["Si", 0.2615, 0.9833, 0.9996], ["Si", 0.0361, 0.7262, 0.9993], ["Si", 0.2364, 0.5185, 0.999], ["Si", 0.5148, 0.2006, 0.9979], ["Si", 0.7375, 0.0093, 0.0094], ["Si", 0.5552, 0.7237, 0.0007], ["Si", 0.739, 0.4854, 0.9955], ["Sc", 0.1121, 0.7345, 0.8202], ["O", 0.1228, 0.674, 0.6106], ["Si", 0.7685, 0.4798, 0.8978], ["O", 0.358, 0.5517, 0.8845], ["Si", 0.3789, 0.5122, 0.6518], ["O", 0.0437, 0.2895, 0.954], ["O", 0.1469, 0.8857, 0.8934], ["O", 0.5068, 0.4498, 0.4751], ["O", 0.0866, 0.6578, 0.7478], ["O", 0.6577, 0.944, 0.7164], ["O", 0.867, 0.8379, 0.6256], ["Si", 0.0109, 0.7809, 0.7349], ["O", 0.2553, 0.7943, 0.5571], ["Si", 0.7174, 0.8062, 0.6189], ["O", 0.8933, 0.0469, 0.7509], ["O", 0.8838, 0.8995, 0.5472], ["O", 0.2733, 0.843, 0.6417], ["O", 0.7016, 0.7864, 0.8177], ["Si", 0.5319, 0.0982, 0.5214], ["O", 0.7723, 0.13, 0.8759], ["O", 0.0077, 0.8133, 0.9571], ["Si", 0.6011, 0.8088, 0.7053], ["O", 0.9314, 0.2439, 0.5518], ["O", 0.2871, 0.8314, 0.7281], ["Si", 0.3805, 0.5824, 0.8339], ["O", 0.5567, 0.2353, 0.8425], ["Sc", 0.3564, 0.2705, 0.7286], ["O", 0.2462, 0.6132, 0.8155], ["O", 0.4423, 0.4537, 0.8154], ["O", 0.9181, 0.0637, 0.6112], ["O", 0.4556, 0.1689, 0.9495], ["O", 0.1173, 0.111, 0.7699], ["O", 0.8125, 0.7681, 0.479], ["O", 0.9443, 0.2806, 0.7595], ["O", 0.5183, 0.2879, 0.7603], ["O", 0.8632, 0.7765, 0.7374], ["O", 0.4771, 0.8117, 0.6779], ["O", 0.6764, 0.7048, 0.5869], ["O", 0.1903, 0.2954, 0.4873], ["Sc", 0.0454, 0.3558, 0.5211], ["O", 0.7032, 0.7663, 0.6698], ["O", 0.0864, 0.9121, 0.5956], ["O", 0.1271, 0.3083, 0.8188], ["O", 0.4751, 0.6947, 0.8232], ["Si", 0.2455, 0.9698, 0.8674], ["O", 0.5085, 0.9229, 0.787], ["O", 0.0526, 0.8751, 0.777], ["O", 0.3102, 0.3126, 0.8818], ["O", 0.5143, 0.241, 0.5101], ["Si", 0.8274, 0.1875, 0.7544], ["O", 0.3432, 0.2283, 0.8061], ["O", 0.7237, 0.1837, 0.5999], ["O", 0.1316, 0.4457, 0.8962], ["Si", 0.1869, 0.808, 0.6027], ["O", 0.3107, 0.6292, 0.6806], ["O", 0.7361, 0.368, 0.8648], ["O", 0.7678, 0.826, 0.8947], ["O", 0.96, 0.0239, 0.9149], ["Si", 0.598, 0.3641, 0.5047], ["O", 0.1765, 0.3359, 0.7395], ["O", 0.0567, 0.4473, 0.5875], ["O", 0.5848, 0.7701, 0.9518], ["O", 0.4045, 0.0929, 0.7292], ["Si", 0.4518, 0.0251, 0.9332], ["Si", 0.3335, 0.7817, 0.6831], ["Sc", 0.8481, 0.9011, 0.6937], ["Sc", 0.5854, 0.0915, 0.7465], ["O", 0.8333, 0.5058, 0.6217], ["O", 0.0449, 0.7593, 0.511], ["O", 0.9123, 0.4654, 0.9081], ["Si", 0.0057, 0.0153, 0.7841], ["O", 0.6295, 0.1282, 0.438], ["O", 0.5182, 0.5249, 0.6402], ["Si", 0.168, 0.5493, 0.5871], ["O", 0.7011, 0.4792, 0.943], ["O", 0.6625, 0.9441, 0.6122], ["O", 0.9393, 0.7287, 0.8411], ["O", 0.1203, 0.6136, 0.4388], ["O", 0.9577, 0.9558, 0.4711], ["O", 0.9719, 0.4482, 0.4749], ["O", 0.154, 0.0162, 0.9636], ["O", 0.2693, 0.75, 0.4772], ["Si", 0.5679, 0.7829, 0.7958], ["Si", 0.645, 0.0656, 0.583], ["O", 0.1911, 0.1072, 0.8585], ["O", 0.7439, 0.6005, 0.8694], ["Si", 0.7953, 0.7343, 0.8548], ["Sc", 0.3326, 0.9562, 0.7677], ["Si", 0.9573, 0.4347, 0.6306], ["O", 0.4729, 0.0119, 0.4843], ["O", 0.7731, 0.9278, 0.9675], ["Si", 0.7059, 0.2342, 0.8472], ["O", 0.2978, 0.4487, 0.957], ["O", 0.1841, 0.5755, 0.536], ["Si", 0.2773, 0.4429, 0.9064], ["O", 0.7472, 0.1958, 0.7983], ["O", 0.633, 0.6312, 0.4456], ["Si", 0.8747, 0.201, 0.5965], ["O", 0.928, 0.2888, 0.6342], ["O", 0.6375, 0.6025, 0.0048], ["O", 0.2528, 0.8943, 0.8232], ["O", 0.5865, 0.9818, 0.9182], ["Si", 0.942, 0.9291, 0.593], ["O", 0.6752, 0.0538, 0.5315], ["O", 0.0442, 0.4796, 0.6699], ["O", 0.96, 0.0441, 0.8313], ["Si", 0.2387, 0.2407, 0.8444], ["Si", 0.6792, 0.8722, 0.9324], ["Si", 0.921, 0.1106, 0.8762], ["O", 0.0308, 0.8651, 0.6938], ["Si", 0.4731, 0.3103, 0.8089], ["Si", 0.015, 0.3614, 0.9101], ["O", 0.7197, 0.3211, 0.4764], ["Si", 0.9235, 0.8428, 0.5016], ["O", 0.9798, 0.247, 0.8785], ["O", 0.3837, 0.9431, 0.9704], ["O", 0.3725, 0.9991, 0.8904], ["Si", 0.1875, 0.7201, 0.5186], ["O", 0.7269, 0.1845, 0.7183], ["O", 0.6354, 0.1117, 0.9955], ["Sc", 0.1626, 0.5149, 0.7117], ["O", 0.6359, 0.4317, 0.5474], ["O", 0.5815, 0.7261, 0.7474], ["O", 0.4967, 0.0854, 0.5729], ["O", 0.1206, 0.1119, 0.443], ["Sc", 0.6637, 0.5266, 0.5993], ["O", 0.8576, 0.3796, 0.9918], ["O", 0.1332, 0.6193, 0.982], ["O", 0.2915, 0.4996, 0.6095], ["Si", 0.0882, 0.2624, 0.7718], ["O", 0.3386, 0.406, 0.6859], ["Si", 0.0632, 0.933, 0.9342]]}, "structure_after_r2scan": {"lattice_angstrom": [[10.88, 0.0, 0.0], [0.0, 10.88, 0.0], [0.0, 0.0, 31.476]], "sites_fractional": [["Si", 0.0147, 0.0163, 0.4276], ["Si", 0.2049, 0.2354, 0.4381], ["Si", 0.0144, 0.5119, 0.4287], ["Si", 0.2246, 0.7185, 0.4262], ["Si", 0.5142, 0.0273, 0.4319], ["Si", 0.7182, 0.2415, 0.4296], ["Si", 0.5342, 0.5219, 0.4304], ["Si", 0.7379, 0.7282, 0.4328], ["Si", 0.1215, 0.3712, 0.3874], ["Si", 0.3651, 0.1357, 0.3941], ["Si", 0.1239, 0.8727, 0.3872], ["Si", 0.3797, 0.6197, 0.3896], ["Si", 0.6235, 0.3794, 0.384], ["Si", 0.8719, 0.1327, 0.3903], ["Si", 0.6234, 0.875, 0.393], ["Si", 0.8733, 0.6239, 0.3881], ["Si", 0.9969, 0.2494, 0.3447], ["Si", 0.2523, 0.003, 0.3469], ["Si", 0.9977, 0.7491, 0.3447], ["Si", 0.2518, 0.4965, 0.3458], ["Si", 0.493, 0.2491, 0.3459], ["Si", 0.7486, 1.0, 0.3475], ["Si", 0.5012, 0.7511, 0.3468], ["Si", 0.7527, 0.501, 0.3436], ["Si", 0.125, 0.125, 0.3024], ["Si", 0.375, 0.375, 0.3024], ["Si", 0.125, 0.625, 0.3024], ["Si", 0.375, 0.875, 0.3024], ["Si", 0.625, 0.125, 0.3024], ["Si", 0.875, 0.375, 0.3024], ["Si", 0.625, 0.625, 0.3024], ["Si", 0.875, 0.875, 0.3024], ["Si", 0.0, 0.0, 0.2592], ["Si", 0.25, 0.25, 0.2592], ["Si", 0.0, 0.5, 0.2592], ["Si", 0.25, 0.75, 0.2592], ["Si", 0.5, 0.0, 0.2592], ["Si", 0.75, 0.25, 0.2592], ["Si", 0.5, 0.5, 0.2592], ["Si", 0.75, 0.75, 0.2592], ["Si", 0.125, 0.375, 0.216], ["Si", 0.375, 0.125, 0.216], ["Si", 0.125, 0.875, 0.216], ["Si", 0.375, 0.625, 0.216], ["Si", 0.625, 0.375, 0.216], ["Si", 0.875, 0.125, 0.216], ["Si", 0.625, 0.875, 0.216], ["Si", 0.875, 0.625, 0.216], ["Si", 0.0, 0.25, 0.1728], ["Si", 0.25, 0.0, 0.1728], ["Si", 0.0, 0.75, 0.1728], ["Si", 0.25, 0.5, 0.1728], ["Si", 0.5, 0.25, 0.1728], ["Si", 0.75, 0.0, 0.1728], ["Si", 0.5, 0.75, 0.1728], ["Si", 0.75, 0.5, 0.1728], ["Si", 0.125, 0.125, 0.1296], ["Si", 0.375, 0.375, 0.1296], ["Si", 0.125, 0.625, 0.1296], ["Si", 0.375, 0.875, 0.1296], ["Si", 0.625, 0.125, 0.1296], ["Si", 0.875, 0.375, 0.1296], ["Si", 0.625, 0.625, 0.1296], ["Si", 0.875, 0.875, 0.1296], ["Si", 0.0061, 0.9975, 0.0852], ["Si", 0.2451, 0.2553, 0.0869], ["Si", 0.9978, 0.5062, 0.0863], ["Si", 0.2592, 0.7423, 0.0875], ["Si", 0.4913, 0.0032, 0.0883], ["Si", 0.7501, 0.247, 0.0847], ["Si", 0.4989, 0.4957, 0.0841], ["Si", 0.7568, 0.7462, 0.087], ["Si", 0.1231, 0.3828, 0.0438], ["Si", 0.3621, 0.1262, 0.0444], ["Si", 0.1373, 0.8639, 0.0455], ["Si", 0.38, 0.6274, 0.0392], ["Si", 0.6168, 0.3644, 0.0398], ["Si", 0.8868, 0.1265, 0.0411], ["Si", 0.6225, 0.8751, 0.0511], ["Si", 0.8762, 0.6247, 0.0388], ["Si", 0.9693, 0.2954, 0.0014], ["Si", 0.2551, 0.9883, 0.0007], ["Si", 0.0351, 0.7277, 0.0007], ["Si", 0.2319, 0.5195, 0.9998], ["Si", 0.5142, 0.2041, 0.9998], ["Si", 0.7327, 0.0096, 0.0102], ["Si", 0.5486, 0.7266, 0.0039], ["Si", 0.7394, 0.4935, 0.9989], ["Sc", 0.104, 0.7592, 0.8354], ["O", 0.1192, 0.6696, 0.6064], ["Si", 0.7576, 0.4803, 0.9007], ["O", 0.3472, 0.5501, 0.8835], ["Si", 0.3764, 0.5069, 0.6444], ["O", 0.0332, 0.2836, 0.9535], ["O", 0.1402, 0.8882, 0.893], ["O", 0.5038, 0.4463, 0.4739], ["O", 0.0892, 0.6479, 0.7332], ["O", 0.6528, 0.9363, 0.7153], ["O", 0.8638, 0.8372, 0.6252], ["Si", 0.015, 0.7745, 0.7327], ["O", 0.2528, 0.7978, 0.5547], ["Si", 0.7149, 0.804, 0.6176], ["O", 0.8834, 0.0445, 0.7558], ["O", 0.8796, 0.8915, 0.546], ["O", 0.2687, 0.8356, 0.6397], ["O", 0.6908, 0.78, 0.8174], ["Si", 0.5267, 0.0917, 0.5187], ["O", 0.7631, 0.1236, 0.8707], ["O", 0.0045, 0.8124, 0.9574], ["Si", 0.5973, 0.8006, 0.7034], ["O", 0.9214, 0.2389, 0.5464], ["O", 0.2845, 0.8191, 0.7259], ["Si", 0.362, 0.582, 0.833], ["O", 0.5676, 0.2336, 0.8263], ["Sc", 0.3513, 0.2561, 0.7147], ["O", 0.227, 0.6325, 0.8197], ["O", 0.4147, 0.4506, 0.8122], ["O", 0.9127, 0.0625, 0.607], ["O", 0.4527, 0.1752, 0.9509], ["O", 0.1163, 0.0977, 0.7691], ["O", 0.8121, 0.7667, 0.4769], ["O", 0.9566, 0.2707, 0.7488], ["O", 0.4873, 0.2988, 0.7519], ["O", 0.8663, 0.7662, 0.7347], ["O", 0.4738, 0.8042, 0.6759], ["O", 0.6733, 0.7056, 0.5847], ["O", 0.1904, 0.2968, 0.4852], ["Sc", 0.0402, 0.349, 0.5157], ["O", 0.6999, 0.7599, 0.6682], ["O", 0.0818, 0.9092, 0.596], ["O", 0.1252, 0.303, 0.8148], ["O", 0.4639, 0.6867, 0.8205], ["Si", 0.2401, 0.9808, 0.869], ["O", 0.4995, 0.9141, 0.7853], ["O", 0.05, 0.8621, 0.7782], ["O", 0.3057, 0.3132, 0.8814], ["O", 0.5123, 0.2357, 0.5091], ["Si", 0.8304, 0.1926, 0.7579], ["O", 0.3417, 0.2141, 0.8085], ["O", 0.7153, 0.1784, 0.5967], ["O", 0.1231, 0.4383, 0.8956], ["Si", 0.183, 0.8046, 0.5999], ["O", 0.3115, 0.6199, 0.6755], ["O", 0.7012, 0.361, 0.8759], ["O", 0.7475, 0.8208, 0.8956], ["O", 0.9497, 0.0215, 0.9149], ["Si", 0.5952, 0.3589, 0.5023], ["O", 0.186, 0.3213, 0.7352], ["O", 0.0556, 0.4442, 0.5809], ["O", 0.5712, 0.7705, 0.9541], ["O", 0.3975, 0.0782, 0.7277], ["Si", 0.4458, 0.0321, 0.9349], ["Si", 0.3303, 0.7717, 0.6804], ["Sc", 0.8457, 0.8959, 0.6936], ["Sc", 0.5721, 0.072, 0.7477], ["O", 0.8351, 0.5098, 0.6154], ["O", 0.0453, 0.7648, 0.5086], ["O", 0.9025, 0.4581, 0.9061], ["Si", 0.0026, 0.0051, 0.7845], ["O", 0.6284, 0.1235, 0.4387], ["O", 0.5173, 0.5196, 0.6351], ["Si", 0.1655, 0.5485, 0.5806], ["O", 0.7009, 0.4998, 0.9466], ["O", 0.6586, 0.942, 0.6119], ["O", 0.927, 0.7378, 0.8453], ["O", 0.1206, 0.6158, 0.4391], ["O", 0.9528, 0.9612, 0.4708], ["O", 0.9683, 0.4522, 0.4732], ["O", 0.1474, 0.0186, 0.9634], ["O", 0.2712, 0.7582, 0.4744], ["Si", 0.559, 0.7741, 0.7942], ["Si", 0.638, 0.0585, 0.5804], ["O", 0.1784, 0.1139, 0.8616], ["O", 0.7375, 0.5936, 0.868], ["Si", 0.7809, 0.7319, 0.8562], ["Sc", 0.3187, 0.9474, 0.7657], ["Si", 0.9553, 0.4312, 0.6233], ["O", 0.4659, 0.0072, 0.482], ["O", 0.7643, 0.9252, 0.9681], ["Si", 0.7069, 0.2434, 0.846], ["O", 0.2901, 0.4494, 0.9569], ["O", 0.1854, 0.5807, 0.5308], ["Si", 0.2688, 0.441, 0.9065], ["O", 0.795, 0.2467, 0.8042], ["O", 0.6327, 0.6277, 0.4461], ["Si", 0.8656, 0.197, 0.5909], ["O", 0.9178, 0.2878, 0.6278], ["O", 0.6364, 0.6106, 0.0097], ["O", 0.2478, 0.9063, 0.8247], ["O", 0.5774, 0.9827, 0.9194], ["Si", 0.9378, 0.9261, 0.5911], ["O", 0.669, 0.0435, 0.5295], ["O", 0.0438, 0.4676, 0.6627], ["O", 0.9634, 0.0303, 0.8328], ["Si", 0.2342, 0.2409, 0.844], ["Si", 0.6657, 0.8711, 0.9344], ["Si", 0.9123, 0.1052, 0.875], ["O", 0.0278, 0.8788, 0.6963], ["Si", 0.4584, 0.3108, 0.802], ["Si", 0.0055, 0.3548, 0.9096], ["O", 0.7182, 0.3167, 0.4752], ["Si", 0.9213, 0.8435, 0.4992], ["O", 0.9688, 0.2425, 0.8772], ["O", 0.3757, 0.9477, 0.9708], ["O", 0.366, 0.0103, 0.8917], ["Si", 0.1879, 0.7259, 0.5148], ["O", 0.711, 0.1816, 0.7296], ["O", 0.6325, 0.1126, 0.9951], ["Sc", 0.1617, 0.5033, 0.7041], ["O", 0.6337, 0.4256, 0.5454], ["O", 0.5784, 0.7193, 0.7459], ["O", 0.4904, 0.0778, 0.5704], ["O", 0.1195, 0.1118, 0.4437], ["Sc", 0.6631, 0.5258, 0.5946], ["O", 0.8534, 0.3821, 0.9914], ["O", 0.1299, 0.6208, 0.982], ["O", 0.2913, 0.5007, 0.6018], ["Si", 0.0939, 0.2516, 0.7675], ["O", 0.3303, 0.3953, 0.675], ["Si", 0.055, 0.9349, 0.9353]]}, "definitions": "The barrier for holes is the channel's valence edge less the insulator's, and that for electrons is the insulator's conduction edge less the channel's. By our own rule, the glass's valence edge passes over one filled level for every 20 anions, which in oxides usually puts it 0.2 to 0.7 eV under the highest, and with nitrogen can put it further. Its conduction edge passes over up to as many empty levels that are spread over fewer than ten atoms.", "run_times": ["r²SCAN and HSE06 on the channel's crystal in our DFT code (8 atoms): 26 s on 16 vCPUs (Intel Xeon).", "melt, quench and vibrations of the glass with PET-MAD, 6 runs (116 atoms): 1,742 to 3,213 s each on 4 vCPUs (AMD EPYC, Intel Xeon).", "r²SCAN relaxation of the glass in our DFT code, 6 runs (116 atoms): 104 to 599 s each on 16 vCPUs (AMD EPYC, Intel Xeon).", "levels of the glass in our DFT code, once with HSE06 and twice with dielectric-dependent PBE0, 6 runs (116 atoms): 260 to 508 s each on 16 vCPUs (AMD EPYC, Intel Xeon).", "melt and quench of the insulator on the channel with PET-MAD, 10 runs (220 atoms): 577 to 1,751 s each on 16 vCPUs (AMD EPYC, Intel Xeon).", "r²SCAN relaxation of the stack in our DFT code, 10 runs (220 atoms): 93 to 541 s each on 16 vCPUs (AMD EPYC, Intel Xeon)."]}